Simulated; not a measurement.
{"formula": "SrCuIn", "space_group": "P2_1/m", "property": "electric field gradients and quadrupole couplings", "method": {"name": "r²SCAN", "program": "dft", "known_error": "In our tests on 74 crystals, 83 quadrupole couplings of various elements lay typically 10% from the measured ones, and within 25% four times in five, though small ones can be far off."}, "notes": ["The gradients are for atoms at rest. Vzz is the tensor's principal value of largest size. A coupling is the size of eQVzz/h, for the isotope's tabulated quadrupole moment Q (Stone, IAEA, INDC(NDS)-0833, 2021).", "Spin–orbit coupling is left out, which can move the gradients at and beside In. In our tests it moved some heavy elements' by next to nothing, and Bi's in Bi₂Se₃ by over half."], "caution": "Some of these results are doubtful; see the notes after them.", "structure": {"cell": {"a": 5.027, "b": 4.405, "c": 7.313, "beta": 97.71}, "sites": [["Sr", "2e", 0.231, 0.25, 0.3272], ["Cu", "2e", 0.859, 0.25, 0.9764], ["In", "2e", 0.3341, 0.25, 0.8502]], "relaxed_in": "r²SCAN", "starting_structure": "a calculated one from the Alexandria database"}, "values": {"sites": {"Sr": {"Vzz_1e21_V_per_m2": 3.24, "asymmetry": 0.62, "isotope": "87Sr", "quadrupole_coupling_size_MHz": 23.9, "highest_NQR_line_MHz": 3.85}, "Cu": {"Vzz_1e21_V_per_m2": 5.48, "asymmetry": 0.08, "Vzz_axis": "at 81° to its shortest bond (to Cu)", "isotope": "63Cu", "quadrupole_coupling_size_MHz": 29.1, "highest_NQR_line_MHz": 14.6}, "In": {"Vzz_1e21_V_per_m2": -15.7, "asymmetry": 0.13, "isotope": "115In", "quadrupole_coupling_size_MHz": 294, "highest_NQR_line_MHz": 48.9}}}, "ground_state": {"method": "r²SCAN", "program": "dft", "energy_above_hull_meV_per_atom": 63, "magnetic_order": "none"}, "notes_on_the_results": {"notes": ["By Löwdin's projections, Cu's d orbitals hold 9.75 electrons, and dxy + dx²−y² − (dxz + dyz)/2 − dz² is −0.02, with z along the axis of Vzz. These counts move charge from anions to cations, so they compare only between sites with like neighbours, and to about 0.03 electron. A positive imbalance makes Vzz more positive, but uneven p orbitals, which aren't counted, often outweigh it.", "At Sr and In, a coarser mesh of k-points may change the gradient by up to a quarter, or by 0.04 × 10²¹ V/m² where it is small."]}, "run_times": {"this_property": ["r²SCAN single point with electric field gradients, 2 runs (6 atoms): 24 s (1,200 k-points) and 38 s (2,496 k-points) on 16 vCPUs (Intel Xeon).", "r²SCAN single point (6 atoms, 540 k-points): 39 s on 4 vCPUs (Intel Xeon).", "Together these used 19 vCPU-minutes."]}}